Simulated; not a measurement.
{"formula": "SrCo(CO3)2", "space_group": "P-1", "property": "surface energy and band edges", "of": {"face": "(1 -1 1)", "termination": "O, with O at 0.35 Å and SrCoC2O2 at 0.95 Å beneath it as cut"}, "method": {"name": "r²SCAN+U (U = 2.3 eV on Co) on a slab, with HSE06 for the band edges that are marked so", "program": "dft", "known_error": "Magnets with a gap are untested, and on ten faces of other crystals ionisation energies were on average 0.8 eV too low in r²SCAN and 0.4 eV off in HSE06, and up to 1.7 and 1.1 too low. No slab in those tests had a U."}, "notes": ["The slab was started in the crystal's magnetic order, and no other was tried at the face.", "The band edges are the crystal's own, and leave out the face's states in the gap.", "The moments are sizes, for each element's outermost atoms, however deep those lie. Each is within a sphere whose radius is about 0.4 of its atom's shortest bond, so a change in that bond at the face changes the value by that alone.", "The cut breaks 5.1 Co–O (2.10 Å) and 5.1 Sr–O (2.54 Å) bonds per nm², for the two new faces together.", "In the slab's middle, the orbitals that have a U started from the crystal's own filling. Near its faces they went on from a thinner slab's, which had started from that too. The free atoms were slightly shaken. The outer ions' other fillings weren't searched, and one may lie lower.", "The slab is bare and stoichiometric. A learned potential (PET-OMat) chose its cut and starting positions, from which r²SCAN+U relaxed it, with its middle held. A reconstruction may have been missed.", "The remaining notes are on the crystal's structure and ground state.", "The crystal's structure is within 0.1 Å of space group R-3.", "In our tests on oxides, the gap in r²SCAN with a U missed measured ones by 0.5 eV on average, and was about as often too wide as too narrow.", "r²SCAN+U can choose the wrong magnetic order, or give one to a crystal that really has none.", "With a U, an order of the d orbitals can distort a crystal far more than it really does."], "caution": "Some of these results are doubtful; see the notes after them.", "values": {"surface_energy_J_per_m2": 0.47, "ionisation_energy_eV": 5.77, "electron_affinity_eV": 2.22, "ionisation_energy_hse06_eV": 6.39, "electron_affinity_hse06_eV": 1.62, "gap_at_face_eV": 3.22, "empty_surface_states_below_conduction_bottom_eV": 0.33, "tensile_surface_stress_averaged_over_directions_N_per_m": 1.1, "outer_atoms_move_out_from_slab_middle_A": {"O": -0.15}, "moment_within_spheres_of_topmost_atoms_μB": {"Co": 2.59}, "their_moment_within_spheres_in_the_crystal_μB": {"Co": 2.65}}, "structure": {"cell": {"a": 4.904, "b": 4.908, "c": 6.219, "alpha": 90.47, "beta": 112.91, "gamma": 119.58}, "sites": [["Sr", "1a", 0, 0, 0], ["Co", "1g", 0, 0.5, 0.5], ["C", "2i", 0.4783, 0.2378, 0.7183], ["O", "2i", 0.2352, 0.5293, 0.2756], ["O", "2i", 0.2485, 0.2903, 0.7236], ["O", "2i", 0.4325, 0.9569, 0.7242]], "relaxed_in": "r²SCAN+U (U = 2.3 eV on Co)", "starting_structure": "a guess, made by putting other elements into a known structure and scaling its cell", "slab": {"atoms": 120, "thickness_A": 17.9, "surface_cell": {"a": 9.3, "b": 9.32, "gamma": 64.1}}}, "ground_state": {"method": "r²SCAN+U", "program": "dft", "energy_above_hull_meV_per_atom": 26, "magnetic_order": "antiferromagnetic"}, "notes_on_the_results": {"notes": ["In HSE06 the crystal and the slab may have their open shells in different states, so its band edges are less sure.", "The remaining notes are on the crystal's structure and ground state.", "The crystal's relaxation began in space group R-3 with 10 atoms in the primitive cell, and didn't keep that symmetry."]}, "run_times": {"this_property": ["The learned potential PET-OMat, first guess at the structure, which DFT may not use (20 atoms): 10 s on 4 vCPUs (Intel Xeon).", "The learned potential PET-OMat, screening and relaxations of candidate slabs, 4 runs: from 2.1 min (at most 96 atoms, 1 face) to 10 min (at most 96 atoms, 12 faces) on 16 vCPUs, summing to 19 min.", "r²SCAN+U relaxation in a fixed cell, 9 runs (spin-polarised): from 24 s (20 atoms, 81 k-points, 6 steps) to 14 min (80 atoms, 8 k-points, cell with vacuum, 8 steps) on 16 vCPUs, summing to 37 min.", "r²SCAN+U single point, 12 runs (spin-polarised): from 8 s (20 atoms, 81 k-points) to 4.8 min (120 atoms, 9 k-points, cell with vacuum) on 16 vCPUs, summing to 17 min.", "r²SCAN+U single point with band energies, 4 runs (spin-polarised): from 4 s (20 atoms, 40 k-points, bands at 1 k-point) to 13 min (120 atoms, 10 k-points, bands at 22 k-points, cell with vacuum) on 16 vCPUs, summing to 23 min.", "r²SCAN+U single point with band energies (20 atoms, 24 k-points, bands at 1 k-point, spin-polarised): 16 s on 4 vCPUs (Intel Xeon).", "HSE06 single point with band energies (20 atoms, 24 k-points, bands at 3 k-points, spin-polarised): 2.3 min on 16 vCPUs (Intel Xeon).", "HSE06 single point (80 atoms, 3 k-points, spin-polarised, cell with vacuum): 3.6 h on 16 vCPUs (Intel Xeon).", "HSE06 single point, 2 runs (80 atoms, 4 k-points, spin-polarised, cell with vacuum): 3.7 to 4.4 h each on 32 vCPUs (Intel Xeon).", "Together these used 342 vCPU-hours.", "These runs were for 3 cuts of its faces together."]}}